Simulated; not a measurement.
{"formula": "As2SeS2", "space_group": "P2_1/c", "property": "lattice thermal conductivity", "of": {"temperature_K": 600}, "method": {"name": "the phonons' Boltzmann equation with three-phonon, four-phonon and isotope scattering, and wave-like tunnelling between branches, on forces from r²SCAN+rVV10", "program": "The DFT code, phono3py 4.13 and FourPhonon 1.3, with our own scripts for the force constants", "known_error": "Our test against measurement left out runs that failed such a check."}, "notes": ["Se and S are ordered here on sites with like surroundings, over which a real sample may mix them at random. The conductivity is the ordered model's. Scattering by disorder is left out, so the disordered alloy's may be several times lower, above all where it mixes unlike masses.", "An element's sites are numbered in the order in which the structure lists them.", "Wavevectors q are in the reciprocal axes of the conventional cell.", "The remaining notes are on the crystal's structure and ground state.", "The gap in r²SCAN+rVV10 is typically 20 to 30% too narrow, by our tests."], "caution": "Some of these results are doubtful; see the notes after them.", "structure": {"cell": {"a": 4.483, "b": 9.459, "c": 11.922, "beta": 107.48}, "sites": [["As", "4e", 0.053, 0.1288, 0.2786], ["As", "4e", 0.288, 0.673, 0.9832], ["Se", "4e", 0.1803, 0.0825, 0.6633], ["S", "4e", 0.0603, 0.7044, 0.5987], ["S", "4e", 0.3688, 0.6313, 0.3831]], "relaxed_in": "r²SCAN+rVV10", "starting_structure": "a calculated one from the Materials Project"}, "values": {"conductivity_W_per_m_K": null}, "ground_state": {"method": "r²SCAN+rVV10", "program": "dft", "energy_above_hull_meV_per_atom": 20, "magnetic_order": "none"}, "notes_on_the_results": {"notes": ["The conductivity isn't settled, since much of the heat would pass by tunnelling between modes, which this method overestimates in a crystal of weakly bound layers, chains or molecules.", "The solution itself came to 0.78 W/(m K), as a mean over directions. That and the figures below may be far off, and count as no values. The force constants were fitted to the forces in 70 randomly displaced supercells, with Born charges found by perturbation theory with r²SCAN.", "By direction, the solution came to 0.44 W/(m K) along a, 0.72 along b and 1.23 along c, and its principal values are 0.38, 0.72 and 1.23. The lowest lies 2° from the normal to b and c. Across weak bonds the value is the least sure: in three layered crystals, other random supercells moved it by 11 to 24%, and the ratio of the best direction to the worst by up to 37%.", "The heat capacity is 1.68 MJ/(m³ K). In displacements as large as classical thermal motion's, the cubic forces are 23% of the harmonic ones. The strongest bonds set that figure, which says little of a loosely held atom. Over all the modes, most of which carry little heat, the phonons' widths are on average 4.2% of their frequencies, and would be 2.7% without four-phonon scattering. Four-phonon collisions make 16% of the scattering of those that carry the heat.", "Half of the heat is carried by phonons below 30 cm⁻¹, and nine tenths below 102, in a spectrum that reaches 373 and whose widest gap runs from 259 to 288. Half is carried by free paths of over 13 nm, in modes that hold 0.65% of the heat capacity. Half is carried by phonons that are faster than 1.8 km/s, and half by those that live longer than 6.7 ps. These medians follow whichever modes still carry the heat, so more scattering can raise them. Those figures are of the mean over directions. In the worst one, half of the heat is carried by modes that hold 0.37% of the heat capacity, and the carriers' velocities have a median component that way of 1.1 km/s, and their lifetimes a median of 6.7 ps. In the best, those are 0.39%, 1.7 km/s and 7.5 ps.", "By frequency, in steps of 20 cm⁻¹ from zero, the shares of the heat are 23, 44, 14, 5, 3, 2, 1, 1 and 1%, with 5% above 180. By branch, counted from the lowest at each wavevector, the first 6 carry 20, 24, 25, 4, 2 and 1%, and the other 54 together 23%.", "These are the 8 modes with the largest shares of the heat on this mesh of 325 wavevectors, each with its number of equivalent wavevectors, its frequency, speed and lifetime, and their joint share: branch 3 at q = (0, 0, 1/5), ×2, 23 cm⁻¹, 3.8 km/s, 23 ps, 4.6%; branch 2 at q = (1/13, 0, 0), ×2, 11 cm⁻¹, 2.8 km/s, 24 ps, 2.6%; branch 3 at q = (0, 1/5, 1/5), ×4, 34 cm⁻¹, 3.4 km/s, 8.1 ps, 2.6%; branch 3 at q = (1/13, 0, −1/5), ×2, 26 cm⁻¹, 3.8 km/s, 12 ps, 2.5%; branch 2 at q = (0, 0, 1/5), ×2, 15 cm⁻¹, 2.5 km/s, 27 ps, 2.4%; branch 3 at q = (1/13, 0, 0), ×2, 15 cm⁻¹, 3.0 km/s, 16 ps, 2.1%; branch 3 at q = (0, 1/5, 0), ×2, 21 cm⁻¹, 2.8 km/s, 13 ps, 2.0%; branch 2 at q = (0, 1/5, 0), ×2, 19 cm⁻¹, 2.6 km/s, 15 ps, 1.9%. The modes nearest Γ also stand for the longer waves that the mesh misses, so their shares, and those of the lowest frequencies, depend on the mesh. The four-phonon rates are sampled at random, so the lifetime and share of a mode that is scattered mostly that way can be far off.", "It would be 19% higher without four-phonon scattering, the same with one isotope of each element, and the same by relaxation times. Tunnelling between modes gives 21% of it, or 0.16 W/(m K), which is left out of the shares of the heat above. Our own correction for the longest sound waves, which phono3py's mesh samples poorly, gives 12% of the conductivity. In grains of 100 nm, whose walls scatter every phonon, it is 0.67 W/(m K), or 86% as much. That includes 0.16 W/(m K) of tunnelling, which was calculated again with the walls' scattering added to the modes' widths. Of the heat in those grains, tunnelling aside, half is carried below 34 cm⁻¹ and nine tenths below 126, and the lowest three branches carry 63%. With tunnelling, the conductivity within such a grain is 0.38 W/(m K) along a, 0.63 along b and 1.04 along c. Tunnelling isn't calculated again for the mean values without four-phonon scattering and with one isotope of each element, but is held at 0.16 W/(m K).", "By the fitted force constants, the lowest optical mode at Γ is 45 cm⁻¹, with 53% of its kinetic energy on As (39% on As1 and 15% on As2), 25% on Se and 22% on S (14% on S1); and the lowest mode of the waves that double the cell, at q = (0, 1/2, 0), is 29 cm⁻¹, moving the atoms mostly along a, with 51% of its kinetic energy on As (31% on As2 and 20% on As1), 29% on Se and 20% on S (11% on S1). Under 40 cm⁻¹ the fit can be off by tens of cm⁻¹, and can hide a weak instability. A mode can be low because its atoms are heavy, so these shares needn't show which atom is held most loosely.", "At 600 K its phonons are strongly damped. Heat then also shifts their frequencies, which is left out, and can change the value by a third or more.", "A separate calculation of its harmonic spectrum, by frozen waves, found no imaginary mode at its own wavevectors.", "The remaining notes are on the crystal's structure and ground state.", "The crystal's relaxation moved far from the starting structure.", "The crystal lies 20 meV per atom above another structure of this formula, one from our own calculations in space group P2_1/c too but with its atoms arranged differently."]}, "run_times": {"this_property": ["Drawing of randomly displaced supercells: 2 s on 4 vCPUs (AMD EPYC).", "r²SCAN+rVV10 single point, 74 runs: from 16 s (80 atoms, 4 k-points) to 57 s (100 atoms, 8 k-points) on 16 vCPUs, summing to 33 min.", "r²SCAN DFPT permittivity and Born charges with their ground state (20 atoms, 48 k-points, further k-points of its own for the field's response): 2.2 min on 16 vCPUs (AMD EPYC).", "phono3py and FourPhonon, phonon Boltzmann transport with three-phonon scattering and randomly sampled four-phonon processes, after a fit of force constants to given forces (20 atoms, 325 three-phonon q-points): 5.8 min on 16 vCPUs (AMD EPYC).", "Together these used 11 vCPU-hours."]}}